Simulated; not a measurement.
{"formula": "Eu3In2P4", "space_group": "Pnnm", "property": "relaxed structure and ground state", "method": {"name": "HSEsol", "program": "our DFT code", "in_general": "The crystal is relaxed with density functional theory in our DFT code, a plane-wave PAW code, using HSEsol, a hybrid of PBEsol with a quarter of exact exchange at short range, with spin. DFT starts from a learned potential's guess (PET-MAD or PET-OMat) where that lies near the starting structure, and from the starting structure too where the guess goes far. A few collinear magnetic orders are tried wherever a moment survives, and the relaxation keeps the starting symmetry unless such an order lowers it. All this is at 0 K, for perfectly ordered crystals, without zero-point energy, spin–orbit coupling, a Hubbard U or long-range dispersion forces. Here r²SCAN relaxes each crystal first and searches its magnetic orders. HSEsol then relaxes it again on a coarser k-mesh, and its energy is corrected to the usual mesh by the change that r²SCAN shows between the two. In HSE06, where we tested it, that leaves an error of about 2 meV per atom in an insulator, and up to 20 in a metal. Where both functionals give a crystal no moments and a gap of over 0.15 eV, and r²SCAN shows that the coarser mesh displaces its structure, that is corrected in the same way.", "caveats": ["With divalent europium a hybrid's gap can depend on the code. In HSE06, on the same structures of 18 such crystals, VASP's gap was 6 to about 75% narrower than that of our DFT code, with a median of 13%. The difference was mostly about 0.2 eV, so it matters most in narrow gaps. Our DFT code is probably nearer to HSE06's own result, since its all-electron and PAW gaps agreed within 3% in three such crystals, though no independent code has confirmed that.", "HSEsol keeps HSE06's screening length, which HSE06's authors chose partly by its agreement with 13 solids' measured band gaps, and this crystal may have been among them."]}, "notes": ["Eu's 4f electrons are in the valence. Functionals often place such levels poorly, and we haven't tested HSEsol on them."], "caution": "Some of these results are doubtful; see the notes after them.", "structure": {"cell": {"a": 6.672, "b": 15.938, "c": 4.245}, "sites": [["Eu", "2a", 0, 0, 0], ["Eu", "4g", 0.2947, 0.1987, 0], ["In", "4g", 0.1378, 0.4134, 0], ["P", "4g", 0.2402, 0.8321, 0], ["P", "4g", 0.243, 0.5688, 0]], "relaxed_in": "HSEsol", "starting_structure": "a measured one from the Crystallography Open Database", "before_relaxation": {"space_group": "Pnnm", "cell": {"a": 6.699, "b": 16.097, "c": 4.271}, "sites": [["Eu", "2a", 0, 0, 0], ["Eu", "4g", 0.2901, 0.1985, 0], ["In", "4g", 0.1376, 0.4138, 0], ["P", "4g", 0.2395, 0.8324, 0], ["P", "4g", 0.2425, 0.5687, 0]]}}, "values": {"volume_Å3_per_atom": 25.08, "density_g_per_cm3": 5.96, "formation_energy_eV_per_atom": -0.976, "band_gap_eV": 0.29, "least_direct_gap_eV": 0.29, "magnetic_order": "ferromagnetic", "net_spin_moment_μB_per_formula_unit": 21.0, "largest_atomic_spin_moment_μB": 6.88}, "measured": ["Measured at 90 K: a = 6.699 Å, b = 16.097 Å and c = 4.271 Å (Jiang et al., Inorganic Chemistry, 2005; COD 4309280). The relaxed volume is 2.0% smaller. In the measured cell, the relaxed fractional coordinates put every atom within 0.04 Å of its measured place."], "notes_on_the_results": {"notes": ["Relaxed Eu₃In₂P₄: space group Pnnm, 18 atoms in the primitive cell, 25.08 Å³ per atom, 5.96 g/cm³", "Neighbours: Eu1 has 6 P (4 at 2.94 and 2 at 3.12 Å), 4 In at 3.50 Å and 2 Eu at 3.73 Å [EuP₆ octahedron]. Eu2 has 6 P (5 at 2.98 to 3.14 and 1 at 3.60 Å), 3 In (1 at 3.58 and 2 at 3.60 Å) and 1 Eu at 3.73 Å [EuP₆ octahedron, uneven bonds, angles 80 to 101°]. In has 4 P (1 at 2.56, 1 at 2.58 and 2 at 2.62 Å), 1 In at 3.32 Å and 5 Eu (2 at 3.50, 1 at 3.58 and 2 at 3.60 Å) [InP₄ tetrahedron, angles 99 to 113°]. P1 has 2 In at 2.62 Å (108° apart) and 5 Eu (4 at 3.01 to 3.14 and 1 at 3.60 Å). P2 has 2 In at 2.56 and 2.58 Å (81° apart) and 4 Eu (2 at 2.94 and 2 at 2.98 Å).", "Formation energy: −0.976 eV per atom, from distorted bcc Eu (space group Cmme, antiferromagnetic in the lowest state that our search found in HSEsol), tetragonal In (space group I4/mmm) and black P (space group Cmce; measured enthalpies usually start from red P or else from white P, which lies higher).", "Magnetism: ferromagnetic, with a net moment of 21.00 μB per formula unit (μ₀M = 1.084 T). The moments within atomic spheres, whose radii are about 0.4 of each atom's shortest bond and so grow with it, are Eu1 6.85, Eu2 6.88, P1 −0.04, P2 −0.04 μB. r²SCAN searched the magnetic orders from nine collinear starts, and its best with opposed spins was then relaxed in HSEsol too. In HSEsol that lies 2.4 meV per Eu above parallel spins. In r²SCAN itself, the best order with opposed spins lies 8.9 meV per Eu above parallel spins.", "HSEsol began from r²SCAN's result, and ran on a coarser k-mesh. r²SCAN makes this crystal a metal, unlike HSEsol, so it can't correct the energy for that mesh, which may leave it off by a few meV per atom.", "r²SCAN had relaxed the crystal to 25.28 Å³ per atom.", "The first relaxation, in r²SCAN, ended with no gap, so HSEsol was also started from the starting structure. That start ended within 4 meV per atom of the first, which is too near to rank them on these k-meshes. The first one's result is given.", "Band gap (HSEsol): 0.29 eV, direct, at Γ. Both edges belong to the majority spin. On this structure r²SCAN has no gap."]}, "run_times": {"this_calculation": ["Our DFT code, r²SCAN single point, 6 runs (18 atoms, 24 k-points, spin-polarised): 20 to 55 s each on 4 vCPUs, summing to 3.5 min.", "Our DFT code, r²SCAN single point, 30 runs (spin-polarised): from 10 s (18 atoms, 80 k-points, light settings) to 2.2 min (18 atoms, 192 k-points) on 16 vCPUs, summing to 16 min.", "Our DFT code, r²SCAN relaxation (18 atoms, 84 k-points, spin-polarised, 5 steps): 49 s on 16 vCPUs (AMD EPYC).", "Our DFT code, HSEsol single point, 4 runs (18 atoms, 24 k-points, spin-polarised): 9.2 to 19 min each on 16 vCPUs, summing to 54 min.", "Our DFT code, HSEsol single point, 4 runs (18 atoms, 24 k-points, spin-polarised): 4.6 to 9.8 min each on 32 vCPUs, summing to 32 min.", "Our DFT code, PBEsol+U single point, 10 runs (18 atoms, 8 k-points, spin-polarised): 9 to 18 s each on 4 vCPUs, summing to 1.9 min.", "Our DFT code, PBEsol+U search for the lowest filling of the orbitals, 5 runs (18 atoms, 8 k-points, spin-polarised, light settings): 37 to 91 s each on 4 vCPUs, summing to 4.3 min.", "Our DFT code, HSEsol relaxation, 2 runs (18 atoms, 24 k-points, spin-polarised): 34 min (5 steps) and 1.7 h (7 steps) on 16 vCPUs.", "Our DFT code, HSEsol relaxation, 2 runs (18 atoms, 24 k-points, spin-polarised): 33 min (7 steps) and 33 min (6 steps) on 32 vCPUs.", "Our DFT code, r²SCAN single point with band energies, 3 runs (18 atoms, 192 k-points, spin-polarised): from 47 s (bands at 31 k-points) to 76 s (bands at 126 k-points) on 16 vCPUs (Intel Xeon), summing to 2.9 min.", "Our DFT code, HSEsol single point with band energies, 4 runs (18 atoms, 32 k-points, spin-polarised): from 8.2 min to 10 min (both of those: bands at 6 k-points) on 32 vCPUs (Intel Xeon), summing to 36 min.", "Together these used 127 vCPU-hours."]}}